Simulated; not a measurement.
{"formula": "Cu2Au8Zn", "space_group": "C2/m", "property": "Mössbauer parameters", "of": {"nucleus": "197Au"}, "method": {"name": "r²SCAN", "program": "dft", "known_error": "Those of linear gold(I) were 11 to 38% too small, and those of square-planar gold(III) up to 1.9 mm/s off, most of all where the measured one is near zero."}, "notes": ["Spin–orbit coupling is left out, which can move the gradients at and beside Au. In our tests it moved some heavy elements' by next to nothing, and Bi's in Bi₂Se₃ by over half.", "Where the asymmetry is near 1, the signs and Vzz's axis say little."], "caution": "Some of these results are doubtful; see the notes after them.", "structure": {"cell": {"a": 14.082, "b": 4.131, "c": 6.444, "beta": 107.96}, "sites": [["Cu", "4i", 0.2765, 0, 0.3625], ["Au", "4i", 0.1008, 0, 0.4571], ["Au", "4i", 0.1788, 0, 0.9255], ["Au", "4i", 0.3547, 0, 0.7967], ["Au", "4i", 0.4542, 0, 0.2692], ["Zn", "2a", 0, 0, 0]], "relaxed_in": "r²SCAN", "starting_structure": "a calculated one from the Alexandria database"}, "values": {"sites": {"Au1": {"isomer_shift_mm_per_s": null, "quadrupole_splitting_mm_per_s": -0.73, "Vzz_1e21_V_per_m2": -6.03, "asymmetry": 0.94, "Vzz_axis": "along b"}, "Au2": {"isomer_shift_mm_per_s": null, "quadrupole_splitting_mm_per_s": -0.45, "Vzz_1e21_V_per_m2": -3.98, "asymmetry": 0.66, "Vzz_axis": "along b"}, "Au3": {"isomer_shift_mm_per_s": null, "quadrupole_splitting_mm_per_s": 1.07, "Vzz_1e21_V_per_m2": 8.75, "asymmetry": 0.99}, "Au4": {"isomer_shift_mm_per_s": null, "quadrupole_splitting_mm_per_s": -0.62, "Vzz_1e21_V_per_m2": -5.61, "asymmetry": 0.55, "Vzz_axis": "at 51° to its shortest bond (to Cu)"}}}, "ground_state": {"method": "r²SCAN", "program": "dft", "energy_above_hull_meV_per_atom": 19, "magnetic_order": "none"}, "notes_on_the_results": {"notes": ["The parameters are for atoms at rest. Velocities are for the γ ray of 77.3 keV. The splitting has the sign of eQVzz, for the ground level's tabulated quadrupole moment Q of +547 mb (Stone, IAEA, INDC(NDS)-0833, 2021). A site's number counts its element's sites in the structure's order.", "At Au1 the isomer shift comes out as +0.40 mm/s.", "At Au1, a coarser mesh of k-points changes the quadrupole splitting by 0.05 mm/s.", "At Au2 the isomer shift comes out as +0.39 mm/s.", "At Au2, a coarser mesh of k-points changes the quadrupole splitting by 0.06 mm/s.", "At Au3 the isomer shift comes out as +0.56 mm/s.", "At Au3 the asymmetry is so near 1 that the quadrupole splitting and Vzz have no sign.", "At Au4 the isomer shift comes out as +0.06 mm/s.", "By Löwdin's projections in the DFT code, Au1's d orbitals hold 9.78 electrons, and dxy + dx²−y² − (dxz + dyz)/2 − dz² is +0.01, with z along the axis of Vzz; Au3's d orbitals hold 9.78 electrons, and dxy + dx²−y² − (dxz + dyz)/2 − dz² is +0.01, with z along the axis of Vzz; Au4's d orbitals hold 9.78 electrons, and dxy + dx²−y² − (dxz + dyz)/2 − dz² is 0.00, with z along the axis of Vzz. These counts move charge from anions to cations, so they compare only between sites with like neighbours, and to about 0.03 electron. A positive imbalance makes Vzz more positive, but uneven p orbitals, which aren't counted, often outweigh it.", "The isomer shift is against a source in Pt, from the density at the nucleus by a straight line that is fitted to the measured shifts of 12 sites. It misses those by nearly a fifth of their range, so the shift isn't given as a value."]}, "run_times": {"this_property": ["r²SCAN single point with electric field gradients (11 atoms, 1,152 k-points): 36 s on 16 vCPUs (Intel Xeon).", "r²SCAN single point with electric field gradients on a coarser k-mesh as a check (11 atoms, 560 k-points): 2.7 min on 4 vCPUs (Intel Xeon).", "r²SCAN single point (11 atoms, 512 k-points): 22 s on 16 vCPUs (AMD EPYC).", "Together these used 26 vCPU-minutes."]}}